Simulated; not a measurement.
{"material": "amorphous SiO₂/largely crystalline HfO₂ with an oxide layer of 50% Ca and 50% Sr", "family": "dipole layers between amorphous silica and largely crystalline hafnia", "design": {"dopant": "Sr", "codopant": "Ca", "share": 50}, "added_cations_1e14_per_cm2": {"Ca": 3.63, "Sr": 3.63}, "method": "Learned potentials made this structure. NEP89 quenched the two films, and PET-MAD relaxed them, and then, with every mass set to 25 u, melted the middle of the stack at 5000 K, held it at 3200 K for 4.5 ps, cooled it to 1400 K in 9 ps and then to 100 K, and relaxed it. r²SCAN at 500 eV (PAW, Γ point, dipole correction) then relaxed it for up to 12 steps, towards 0.12 eV/Å. Atoms tagged 0 stayed where the potentials put them, and those tagged 2 moved as one body. The undoped stacks' and crystalline oxides' values were calculated beforehand in the DFT code, with the same PAW files. A threshold shift is the vacuum step of a blank, which is the same stack with a layer of HfO₂, less this stack's.", "check_against_measurements": "This method missed its check: for six elements, differences between mean shifts were 0.32 V off, where 0.25 was allowed and predicting no change gives 0.44. That supports a large change's direction, and not its size. The other quantities are unchecked. No measured shift was compared for Ca. Measured with Sr alone, in other stacks: the most negative of five caps of unknown dose (Kirsch et al., Applied Physics Letters, 2008), whose shifts were 0.25 to 0.6 V in size (Sivasubramani et al., VLSI Symposium 2007).", "limits": "There is no silicon channel, gate metal or fixed charge, and the layer was put at the interface by hand. The potentials have no explicit long-range electrostatics. PET-MAD's energies favour large dipoles more than r²SCAN's do, so it probably exaggerates differences between layers. The slab's free faces can set its gap. The melt's height is fixed by an assumed volume for each oxide, which the added thickness mostly repeats.", "note": "This is one small glass. Its step scatters from glass to glass by 0.6 to 1.2 V, depending on the layer, so only the mean of many is a prediction. A state's shares are as the DFT code divides it among the atoms, and another division would give other shares.", "zero_of_the_shifts": "The blank only adds HfO₂ to HfO₂, which should shift nothing, yet its vacuum step lies 0.26 ± 0.05 V from that of the stack with no layer, for an unknown cause. So the zero of these shifts is unsure by about that much, and those from the blank were mostly more negative than the measured ones.", "threshold_shift_of_all_cells_V": {"mean": -1.178, "standard_error": 0.075, "cells": 127, "mean_from_the_stack_with_no_layer": -0.917}, "r2SCAN": {"vacuum_step_hafnia_less_silica_eV": -0.516, "slab_gap_eV": 3.623, "highest_filled_state_shares": {"O": 0.93, "Si": 0.01, "Hf": 0.0, "Sr": 0.04, "Ca": 0.01}, "lowest_empty_state_shares": {"O": 0.6, "Si": 0.21, "Hf": 0.01, "Sr": 0.09, "Ca": 0.09}, "threshold_shift_V": -0.28, "largest_force_left_eV_per_angstrom": 0.084, "dopants": {"Ca": {"effective_coordination_number": 4.56, "oxygen_bond_angstrom": 2.325, "share_of_its_oxygens_on_Si": 0.69, "share_of_its_oxygens_on_Hf": 0.31}, "Sr": {"effective_coordination_number": 4.62, "oxygen_bond_angstrom": 2.515, "share_of_its_oxygens_on_Si": 0.67, "share_of_its_oxygens_on_Hf": 0.47}}, "Si_O_Si_bridges": 40, "oxygens_on_one_Si": 16, "O_O_bonds": 0}, "structure_from_the_learned_potentials": {"cell_angstrom": [10.5, 10.5, 29.0], "elements": "O Si O O Si O O O Si O O O Si Si O O Si O O Si Si Si O O O O O O O Si Si O O Si O Si Si O Si O O O O O O O Si O O Si O Si O Si O Si O O O Si O O O Si O O Si Si O O O O O O Hf O O Hf O Hf O Hf O O Hf O O O O O O Hf O O Hf Hf O O Hf O Hf O O O O O O Hf Hf Hf O Hf O Hf Hf O Hf O O O O Hf O O O Hf Hf O O Hf O O O Hf O O Hf O O O Hf O O O O O Sr Ca Ca O Ca O O Sr O Sr Sr O Ca O", "tags": "1110100111100111100000000110110111001101000010001111101001101001000010112221222212112121221121211111221121111122211211221122122112221211122212211111111111111111", "positions_angstrom": [[7.651, 2.505, 14.524], [7.72, 0.91, 14.579], [5.922, 6.102, 9.438], [5.727, 4.44, 7.519], [0.664, 8.65, 11.206], [9.86, 3.636, 6.12], [4.069, 10.345, 7.858], [6.664, 0.203, 13.533], [1.652, 4.219, 16.15], [6.783, 3.745, 9.84], [4.295, 8.207, 10.108], [3.89, 1.062, 5.516], [5.192, 7.603, 6.304], [5.666, 0.895, 12.474], [0.948, 4.598, 10.058], [3.187, 5.855, 9.514], [1.499, 6.001, 9.532], [2.062, 2.992, 5.868], [9.553, 6.292, 6.278], [6.739, 4.906, 8.677], [4.602, 10.347, 6.313], [10.162, 10.208, 6.746], [0.714, 2.523, 8.056], [4.682, 3.587, 5.432], [3.867, 2.398, 7.774], [2.16, 9.352, 11.25], [2.328, 3.457, 12.028], [0.279, 1.008, 5.948], [8.637, 1.918, 9.34], [8.553, 8.661, 9.661], [3.622, 2.554, 6.155], [0.027, 8.661, 15.345], [4.707, 2.023, 13.077], [3.691, 9.602, 10.786], [6.201, 0.14, 6.481], [4.479, 6.776, 9.147], [0.032, 9.66, 14.071], [0.514, 2.01, 10.492], [4.22, 1.172, 8.8], [3.513, 0.638, 10.127], [7.399, 4.626, 5.544], [4.439, 8.884, 5.606], [8.222, 4.952, 7.991], [5.248, 6.187, 5.509], [5.82, 1.483, 9.04], [1.017, 6.368, 7.985], [5.783, 4.693, 5.927], [9.318, 7.638, 8.613], [2.99, 4.172, 15.21], [5.605, 7.118, 15.905], [1.35, 0.059, 14.14], [0.862, 3.477, 11.318], [7.642, 8.105, 10.821], [8.778, 4.847, 6.444], [4.836, 9.996, 11.922], [7.301, 9.563, 6.983], [8.658, 9.953, 6.205], [6.238, 8.151, 14.876], [0.145, 8.65, 12.747], [10.303, 7.266, 7.369], [6.688, 1.604, 11.361], [10.142, 0.188, 8.3], [4.367, 7.405, 7.674], [7.102, 2.099, 9.858], [7.586, 9.566, 8.586], [0.325, 8.695, 6.715], [10.347, 1.604, 9.067], [0.586, 2.57, 6.44], [10.26, 3.854, 12.403], [6.732, 8.081, 6.581], [9.949, 9.31, 10.371], [1.066, 7.156, 10.619], [8.867, 9.201, 21.554], [5.368, 6.478, 21.753], [1.869, 7.953, 23.139], [8.943, 2.137, 17.911], [3.61, 1.557, 23.563], [0.114, 0.116, 22.033], [5.361, 3.949, 21.556], [0.115, 5.365, 22.04], [8.951, 10.105, 17.943], [5.37, 7.952, 23.143], [3.511, 5.108, 19.868], [1.846, 2.065, 18.105], [7.116, 0.114, 22.04], [1.876, 7.307, 17.849], [7.114, 1.554, 23.568], [7.13, 2.489, 19.621], [0.118, 9.248, 23.506], [1.866, 6.478, 21.751], [2.215, 4.624, 17.697], [8.879, 3.586, 19.421], [1.864, 1.229, 21.747], [9.11, 0.037, 14.206], [8.862, 2.701, 23.144], [1.894, 8.818, 19.434], [3.583, 10.256, 19.854], [5.595, 7.553, 17.578], [7.163, 0.981, 18.106], [8.83, 4.899, 17.867], [1.862, 2.7, 23.14], [7.121, 9.248, 23.516], [0.098, 7.748, 19.562], [0.792, 2.936, 15.725], [3.617, 6.808, 23.563], [5.406, 10.248, 17.982], [7.16, 10.289, 19.871], [5.406, 3.586, 19.454], [0.129, 1.035, 18.368], [3.656, 6.268, 18.095], [0.114, 1.553, 23.564], [3.616, 5.365, 22.038], [8.867, 6.479, 21.752], [3.699, 1.043, 18.02], [1.936, 3.562, 19.492], [8.865, 1.231, 21.751], [0.056, 6.27, 18.006], [7.115, 7.713, 19.587], [3.62, 9.25, 23.514], [0.119, 6.806, 23.567], [0.103, 2.509, 19.811], [8.87, 8.822, 19.465], [5.373, 9.199, 21.558], [5.366, 1.227, 21.754], [7.142, 5.024, 19.886], [8.869, 7.952, 23.141], [7.115, 5.364, 22.041], [0.223, 5.06, 19.687], [1.722, 10.073, 17.906], [3.615, 0.115, 22.037], [7.105, 3.996, 23.517], [1.872, 9.2, 21.553], [5.458, 2.277, 17.734], [5.362, 2.702, 23.142], [3.742, 7.748, 19.47], [0.12, 10.285, 19.949], [5.423, 8.94, 19.44], [8.856, 3.951, 21.559], [7.119, 6.804, 23.568], [1.862, 3.949, 21.557], [7.172, 6.14, 18.159], [0.107, 3.996, 23.514], [3.611, 4.0, 23.514], [3.717, 2.522, 19.649], [7.32, 0.461, 16.087], [0.611, 5.518, 16.032], [5.461, 3.512, 15.598], [8.353, 8.863, 15.992], [2.271, 9.393, 15.886], [8.845, 7.405, 17.725], [6.135, 7.86, 12.478], [4.762, 6.025, 12.661], [3.989, 6.786, 15.875], [9.446, 4.05, 14.6], [5.32, 4.969, 17.991], [4.615, 4.003, 11.492], [2.719, 6.024, 13.695], [6.68, 5.86, 16.04], [2.475, 1.983, 14.19], [3.449, 0.892, 16.093]]}, "structure_after_r2SCAN": {"cell_angstrom": [10.5, 10.5, 29.0], "elements": "O Si O O Si O O O Si O O O Si Si O O Si O O Si Si Si O O O O O O O Si Si O O Si O Si Si O Si O O O O O O O Si O O Si O Si O Si O Si O O O Si O O O Si O O Si Si O O O O O O Hf O O Hf O Hf O Hf O O Hf O O O O O O Hf O O Hf Hf O O Hf O Hf O O O O O O Hf Hf Hf O Hf O Hf Hf O Hf O O O O Hf O O O Hf Hf O O Hf O O O Hf O O Hf O O O Hf O O O O O Sr Ca Ca O Ca O O Sr O Sr Sr O Ca O", "tags": "1110100111100111100000000110110111001101000010001111101001101001000010112221222212112121221121211111221121111122211211221122122112221211122212211111111111111111", "positions_angstrom": [[7.902, 1.982, 14.346], [8.025, 0.394, 14.317], [5.933, 6.1, 9.429], [5.727, 4.44, 7.519], [0.71, 8.497, 11.086], [9.86, 3.636, 6.12], [4.069, 10.345, 7.858], [6.882, -0.201, 13.271], [1.982, 3.616, 15.796], [6.811, 3.715, 9.822], [4.302, 8.174, 10.075], [3.89, 1.062, 5.516], [5.192, 7.603, 6.304], [5.877, 0.669, 12.352], [1.037, 4.486, 9.991], [3.226, 5.783, 9.411], [1.56, 5.896, 9.456], [2.062, 2.992, 5.868], [9.553, 6.292, 6.278], [6.739, 4.906, 8.677], [4.602, 10.347, 6.313], [10.162, 10.208, 6.746], [0.714, 2.523, 8.056], [4.682, 3.587, 5.432], [3.867, 2.398, 7.774], [2.138, 9.312, 11.056], [2.51, 3.248, 11.844], [0.279, 1.008, 5.948], [8.668, 1.953, 9.25], [8.55, 8.641, 9.655], [3.622, 2.554, 6.155], [0.436, 8.41, 15.188], [5.005, 1.836, 13.011], [3.692, 9.566, 10.725], [6.201, 0.14, 6.481], [4.479, 6.776, 9.147], [0.352, 9.331, 13.871], [0.505, 1.945, 10.502], [4.22, 1.172, 8.8], [3.545, 0.636, 10.135], [7.399, 4.626, 5.544], [4.439, 8.884, 5.606], [8.222, 4.952, 7.991], [5.248, 6.187, 5.509], [5.82, 1.499, 9.008], [1.017, 6.368, 7.985], [5.783, 4.693, 5.927], [9.318, 7.638, 8.613], [3.294, 3.594, 14.848], [6.074, 6.4, 15.569], [1.711, -0.343, 13.781], [1.0, 3.385, 11.262], [7.622, 8.044, 10.764], [8.778, 4.847, 6.444], [4.853, 9.899, 11.856], [7.301, 9.563, 6.983], [8.658, 9.953, 6.205], [6.616, 7.52, 14.577], [0.323, 8.249, 12.628], [10.303, 7.266, 7.369], [6.863, 1.419, 11.247], [10.142, 0.188, 8.3], [4.367, 7.405, 7.674], [7.143, 2.065, 9.785], [7.586, 9.566, 8.586], [0.325, 8.695, 6.715], [10.347, 1.604, 9.067], [0.586, 2.57, 6.44], [10.563, 3.882, 12.448], [6.732, 8.081, 6.581], [9.957, 9.244, 10.386], [1.12, 7.039, 10.506], [9.384, 8.341, 21.16], [5.884, 5.618, 21.359], [2.385, 7.092, 22.744], [9.428, 1.374, 17.524], [4.126, 0.696, 23.168], [0.631, -0.744, 21.638], [5.877, 3.089, 21.162], [0.631, 4.505, 21.645], [9.398, 9.356, 17.584], [5.886, 7.091, 22.749], [4.023, 4.267, 19.46], [2.311, 1.325, 17.68], [7.632, -0.746, 21.646], [2.371, 6.565, 17.511], [7.63, 0.694, 23.174], [7.627, 1.701, 19.27], [0.634, 8.387, 23.112], [2.382, 5.618, 21.357], [2.535, 3.942, 17.355], [9.377, 2.799, 19.026], [2.381, 0.368, 21.352], [9.442, -0.32, 13.855], [9.378, 1.841, 22.749], [2.418, 8.051, 19.033], [4.09, 9.44, 19.479], [6.152, 6.827, 17.221], [7.635, 0.23, 17.782], [9.352, 4.136, 17.454], [2.378, 1.84, 22.746], [7.637, 8.388, 23.122], [0.599, 6.958, 19.206], [1.064, 2.372, 15.413], [4.134, 5.948, 23.168], [5.876, 9.49, 17.612], [7.652, 9.471, 19.493], [5.89, 2.818, 19.059], [0.613, 0.259, 17.968], [4.127, 5.501, 17.716], [0.63, 0.693, 23.17], [4.132, 4.505, 21.643], [9.383, 5.618, 21.358], [4.18, 0.286, 17.66], [2.409, 2.76, 19.103], [9.381, 0.371, 21.356], [0.568, 5.526, 17.707], [7.63, 6.902, 19.226], [4.136, 8.39, 23.12], [0.635, 5.945, 23.173], [0.589, 1.688, 19.422], [9.365, 8.031, 19.074], [5.889, 8.338, 21.163], [5.882, 0.367, 21.36], [7.656, 4.214, 19.475], [9.385, 7.092, 22.746], [7.631, 4.503, 21.647], [0.688, 4.246, 19.352], [2.324, 9.34, 17.505], [4.131, -0.746, 21.642], [7.622, 3.136, 23.123], [2.388, 8.339, 21.159], [5.949, 1.527, 17.393], [5.878, 1.842, 22.748], [4.264, 6.941, 19.097], [0.656, 9.47, 19.524], [5.93, 8.144, 19.046], [9.372, 3.09, 21.165], [7.636, 5.944, 23.174], [2.378, 3.089, 21.163], [7.684, 5.381, 17.779], [0.624, 3.136, 23.119], [4.127, 3.139, 23.12], [4.194, 1.717, 19.247], [7.717, -0.234, 15.765], [1.051, 4.99, 15.642], [5.704, 2.805, 15.306], [8.736, 8.187, 15.668], [2.776, 8.936, 15.393], [9.349, 6.659, 17.344], [6.086, 7.667, 12.324], [4.612, 5.948, 12.386], [4.49, 5.98, 15.604], [9.57, 3.649, 14.627], [5.82, 4.219, 17.591], [4.768, 3.877, 11.431], [2.569, 5.506, 13.453], [7.217, 5.188, 15.629], [2.754, 1.576, 13.84], [3.946, 0.333, 15.7]]}, "run_times": ["melt and quench of 2 cells with the learned potential PET-MAD, 64 runs (160 atoms): 1,929 to 5,325 s each on 4 vCPUs (AMD EPYC, Intel Xeon).", "r²SCAN relaxation, 127 runs (160 atoms): 106 to 887 s each on 16 vCPUs (AMD EPYC, Intel Xeon).", "HSE06 single point, 4 runs (160 atoms): 398 to 723 s each on 16 vCPUs (AMD EPYC, Intel Xeon)."]}